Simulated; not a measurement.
{"formula": "Ca5V3O12F", "space_group": "P-1", "property": "electronic permittivity and Born charges", "method": {"name": "HSE06 perturbation theory, with the ions held, on the structure from r²SCAN", "program": "dft", "known_error": "In our tests of HSE06 on 19 crystals without moments, the electronic permittivity was typically 2% from the measured one, and at worst 35% too low."}, "notes": ["The indices and the reflectance, at normal incidence, hold well below the gap and above the vibrations, and the polarisability is by Clausius and Mossotti's relation. A single permittivity is a mean over directions, and the single index and the reflectance follow from the mean electronic permittivity. The principal indices are listed lowest first, and the birefringence is their spread.", "Tensors have x along a and y in the plane of a and b, and a Born tensor is that of the atom at its site's listed position, with a row for each direction of the field. An element's sites are numbered in the structure's order.", "The structure's stability wasn't tested in HSE06.", "The remaining notes are on the crystal's structure and ground state.", "In our tests on thirteen oxides of pentavalent V, the gap in r²SCAN was from 13% narrower than the measured one to 30% wider, and more often wider."], "values": {"electronic_permittivity": 3.24, "refractive_index": 1.8, "principal_refractive_indices": [1.789, 1.804, 1.811], "birefringence": 0.023, "reflectance_below_the_gap": 0.082, "electronic_polarisability_Å3_per_formula_unit": 28.8, "electronic_permittivity_tensor": [[3.21, -0.02, 0.01], [-0.02, 3.25, -0.01], [0.01, -0.01, 3.27]], "born_charges_e": [{"site": "Ca1", "mean": 2.54, "tensor": [[2.56, 0.01, 0.17], [0.08, 2.55, 0.29], [0.04, -0.22, 2.5]]}, {"site": "Ca2", "mean": 2.6, "tensor": [[2.55, -0.05, 0], [0.08, 2.42, -0.1], [-0.1, 0.09, 2.83]]}, {"site": "Ca3", "mean": 2.58, "tensor": [[2.54, -0.1, -0.14], [-0.05, 2.73, -0.26], [0.11, -0.07, 2.46]]}, {"site": "Ca4", "mean": 2.59, "tensor": [[2.6, 0.08, -0.12], [-0.17, 2.66, 0.04], [-0.06, 0.3, 2.5]]}, {"site": "Ca5", "mean": 2.53, "tensor": [[2.58, 0.01, 0.18], [0.12, 2.47, 0.21], [0.04, -0.35, 2.56]]}, {"site": "V1", "mean": 3.54, "tensor": [[3.28, -0.17, 0.03], [-0.12, 3.87, 0.31], [0.01, 0.42, 3.46]]}, {"site": "V2", "mean": 3.55, "tensor": [[3.4, -0.01, 0.17], [-0.09, 3.82, -0.48], [0.13, -0.34, 3.44]]}, {"site": "V3", "mean": 3.52, "tensor": [[3.43, 0.01, -0.02], [-0.06, 3.06, -0.08], [0.04, 0.04, 4.05]]}, {"site": "O1", "mean": -1.81, "tensor": [[-2.59, 0.09, 0.89], [0.15, -1.2, -0.28], [0.79, -0.29, -1.64]]}, {"site": "O2", "mean": -1.77, "tensor": [[-2.69, 0.82, -0.34], [0.72, -1.28, 0.26], [-0.36, 0.23, -1.33]]}, {"site": "O3", "mean": -1.78, "tensor": [[-2.27, -0.66, -0.8], [-0.54, -1.76, -0.41], [-0.67, -0.48, -1.3]]}, {"site": "O4", "mean": -1.8, "tensor": [[-1.13, -0.03, 0.29], [0.01, -1.22, 0.16], [0.23, 0.13, -3.06]]}, {"site": "O5", "mean": -1.97, "tensor": [[-1.25, -0.02, -0.13], [-0.09, -2.64, -1.24], [-0.11, -1.17, -2.04]]}, {"site": "O6", "mean": -2.02, "tensor": [[-1.32, -0.03, -0.05], [-0.07, -3.25, 0.9], [0.07, 0.93, -1.48]]}, {"site": "O7", "mean": -2.01, "tensor": [[-1.29, 0.06, -0.03], [0.08, -1.15, 0.23], [0.01, 0.25, -3.59]]}, {"site": "O8", "mean": -1.77, "tensor": [[-1.1, 0.08, 0.01], [-0.02, -2.51, -0.81], [-0.09, -0.81, -1.69]]}, {"site": "O9", "mean": -1.81, "tensor": [[-1.1, -0.31, 0.11], [-0.38, -2.71, 0.76], [0.14, 0.76, -1.62]]}, {"site": "O10", "mean": -1.78, "tensor": [[-2.36, 0.4, -0.93], [0.35, -1.08, 0.07], [-0.8, 0.03, -1.9]]}, {"site": "O11", "mean": -1.79, "tensor": [[-2.38, -0.94, 0.38], [-0.75, -1.58, 0.51], [0.32, 0.46, -1.41]]}, {"site": "O12", "mean": -1.79, "tensor": [[-2.73, 0.73, 0.36], [0.72, -1.58, 0], [0.24, 0, -1.06]]}, {"site": "F", "mean": -1.35, "tensor": [[-0.74, 0.02, -0.05], [0.02, -1.62, -0.08], [0.02, 0.09, -1.68]]}]}, "structure": {"cell": {"a": 6.992, "b": 9.619, "c": 9.676, "alpha": 119.82, "beta": 91.01, "gamma": 90.43}, "sites": [["Ca", "2i", 0.0029, 0.1609, 0.3061], ["Ca", "2i", 0.2393, 0.7348, 0.0028], ["Ca", "2i", 0.2502, 0.2591, 0.7564], ["Ca", "2i", 0.2613, 0.4971, 0.2436], ["Ca", "2i", 0.4981, 0.1613, 0.3474], ["V", "2i", 0.2386, 0.524, 0.6322], ["V", "2i", 0.2417, 0.8692, 0.3961], ["V", "2i", 0.2705, 0.1018, 0.9727], ["O", "2i", 0.0413, 0.6038, 0.7451], ["O", "2i", 0.0631, 0.1502, 0.9153], ["O", "2i", 0.0732, 0.7233, 0.2985], ["O", "2i", 0.2131, 0.9703, 0.5997], ["O", "2i", 0.2219, 0.3216, 0.5118], ["O", "2i", 0.2453, 0.9879, 0.3118], ["O", "2i", 0.2792, 0.1924, 0.176], ["O", "2i", 0.2749, 0.8955, 0.8746], ["O", "2i", 0.2748, 0.6247, 0.529], ["O", "2i", 0.4157, 0.5618, 0.7686], ["O", "2i", 0.4474, 0.1696, 0.9018], ["O", "2i", 0.452, 0.7714, 0.3664], ["F", "2i", 0.2462, 0.4919, 1.0016]], "relaxed_in": "r²SCAN", "starting_structure": "a measured one from the Crystallography Open Database"}, "ground_state": {"method": "r²SCAN", "program": "dft", "energy_above_hull_meV_per_atom": 0, "magnetic_order": "none"}, "run_times": {"this_property": ["HSE06 single point (42 atoms, 8 k-points): 33 s on 16 vCPUs (AMD EPYC).", "HSE06 DFPT permittivity and Born charges with their ground state (42 atoms, 8 k-points, further k-points of its own for the field's response): 1.9 min on 32 vCPUs (AMD EPYC).", "Together these used 69 vCPU-minutes."]}}